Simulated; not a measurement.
{"formula": "PrPt5", "space_group": "P6/mmm", "property": "orbital make-up of the electronic states", "method": {"name": "r²SCAN, with Löwdin's projections of the states", "program": "our DFT code", "known_error": "In our tests on 61 crystals, our DFT code and VASP agreed within 0.05 eV on a centre and 1 point on a share nine times in ten, but another choice of orbitals often changes a share by 10 to 60% of itself, and typically moves a centre by 0.1 eV, or by 0.3 for an early metal's d and 0.7 for a metal's p."}, "notes": ["Our DFT code projects the states on free atoms' orbitals, made orthogonal by Löwdin's method, and our own script averages over energy, so counts and shares are approximate.", "A shell's centre is the mean energy of the middle 80% of its filled states, over all its element's atoms, and its marks are the means around their 10% and 90% points. Its count includes its share of the bonds, so a formally empty shell has one too.", "Energies are from the Fermi level, and states are counted down to −12 eV, or −17 for Pr 5d. A shell may have gaps between its marks, so its centre is a mean and needn't be a level. Weight in a distant band can pull a mark far out, and the centre too.", "Densities of states are of both spins, and are converged to about 5%, except beside narrow peaks and in dips. Those at the Fermi level are averaged over about 0.1 eV, so beside a steep edge they take in its tail.", "The rest of the states lies in shells that aren't named, such as most elements' outer s, or in no orbital, as between the atoms. Most metals' empty p shells aren't projected on, so their neighbours' counts and shares take in part of that weight.", "The d shell of Pr is wide enough to take in part of the neighbours' states, so its weight in the filled states and at the Fermi level can be too high.", "These states are calculated without spin–orbit coupling, which would split Pt 5d.", "The remaining notes are on the crystal's structure and ground state.", "Pr is calculated as trivalent, with its 4f electrons held in the core, so their moment and levels are left out. Its PAW file is pslibrary's, regenerated with an added f projector that was set by agreement with VASP.", "The ground state's values with spin–orbit coupling are our DFT code's without it, plus the changes that VASP finds in r²SCAN, since our DFT code can't add it with our PAW files that hold 4f electrons in the core."], "values": {"filled_shells": {"Pr 5d": {"electrons_per_atom": 2.0, "centre_eV": -3.32, "lower_mark_eV": -6.1, "upper_mark_eV": -1.0}, "Pt 5d": {"electrons_per_atom": 8.9, "centre_eV": -3.38, "lower_mark_eV": -5.8, "upper_mark_eV": -1.1}}, "states_at_the_fermi_level_per_eV_per_atom": 0.66, "mean_states_per_eV_per_atom_in_ranges_from_the_fermi_level": {"−1.5 to 0 eV": 0.93, "−0.3 to 0 eV": 0.63, "0 to 0.3 eV": 0.68, "0 to 1.5 eV": 0.45}, "shares_at_the_fermi_level_percent": {"Pt 5d": 79, "Pr 5d": 6, "the rest": 15}, "states_at_the_fermi_level_per_eV_per_atom_of_its_element": {"Pr 5d": 0.26, "Pt 5d": 0.63}}, "structure": {"cell": {"a": 5.395, "c": 4.41}, "sites": [["Pr", "1a", 0, 0, 0], ["Pt", "2c", "1/3", "2/3", 0], ["Pt", "3g", 0.5, 0, 0.5]], "relaxed_in": "r²SCAN", "starting_structure": "a measured one from the Crystallography Open Database"}, "ground_state": {"method": "r²SCAN", "program": "our DFT code", "energy_above_hull_meV_per_atom": 0, "magnetic_order_without_4f_moments": "none"}, "notes_on_the_results": {"notes": ["Within 1.5 eV of the Fermi level the density of states, per eV and atom and averaged over about 0.1 eV, is highest (1.79) at the lower end of that range. Within 1.5 eV of the Fermi level it is lowest (0.22) at +0.85 eV."]}, "run_times": {"this_property": ["Our DFT code, r²SCAN single point with density of states (6 atoms, 8×8×8 k-mesh, 2,940-point k-mesh for the density of states): 26 s on 4 vCPUs (AMD EPYC)."]}}